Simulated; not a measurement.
{"formula": "Ba2MgWO6", "space_group": "Fm-3m", "property": "dielectric response", "method": {"name": "r²SCAN perturbation theory, at 0 K", "program": "dft", "known_error": "In our tests against measurements, in r²SCAN, electronic permittivities under 5, in transition metals' compounds, were typically 10% off (4 crystals), and static ones from 20 to 40 were 16% off (20, mostly measured at room temperature)."}, "notes": ["The indices and the reflectance, at normal incidence, hold well below the gap and above the vibrations, and the polarisability is by Clausius and Mossotti's relation.", "Tensors have x along a and y in the plane of a and b, and a Born tensor is that of the atom at its site's listed position, with a row for each direction of the field.", "The listed frequencies are harmonic, at Γ and transverse, with each degenerate set given once. Stability away from Γ wasn't calculated.", "The values leave out spin–orbit coupling.", "The remaining notes are on the crystal's structure and ground state.", "In a wide-gap oxide of Ti, V, Nb, Ta, Mo or W, the gap in r²SCAN is typically 0 to 15% below the measured edge of absorption, by our tests."], "caution": "Some of these results are doubtful; see the notes after them.", "values": {"static_permittivity": 20.7, "electronic_permittivity": 4.22, "ionic_permittivity": 16.5, "refractive_index": 2.06, "principal_refractive_indices": [2.055, 2.055, 2.055], "birefringence": 0.0, "reflectance_below_the_gap": 0.119, "electronic_polarisability_Å3_per_formula_unit": 16.5, "static_permittivity_tensor": [[20.7, 0, 0], [0, 20.7, 0], [0, 0, 20.7]], "electronic_permittivity_tensor": [[4.22, 0, 0], [0, 4.22, 0], [0, 0, 4.22]], "born_charges_e": [{"site": "Ba", "mean": 2.79}, {"site": "Mg", "mean": 2.88}, {"site": "W", "mean": 6.54}, {"site": "O", "mean": -2.5, "tensor": [[-3.67, 0, 0], [0, -1.91, 0], [0, 0, -1.91]]}], "infrared_active_frequencies_cm-1": [137, 285, 326, 591], "permittivity_that_each_adds": [5.85, 9.08, 0.71, 0.82], "other_optical_frequencies_cm-1": [122, 145, 271, 441, 556, 811], "highest_polar_longitudinal_frequency_cm-1": 702}, "measured": ["The measured highest Raman-active phonon that isn't an LO mode is 812 cm⁻¹, by Raman spectroscopy, on a polycrystal (Diao et al., Journal of the American Ceramic Society, 2013).", "A measured frequency includes anharmonicity, which a harmonic one leaves out, and a mode that the measurement doesn't see can lie higher.", "Measured: highest zone-centre phonon 812 cm⁻¹ (powder, Raman).", "Measured: static permittivity 20 (perovskite, ceramic, microwave frequency).", "Measured: static permittivity 19 (complex perovskite, at microwave frequency)."], "structure": {"cell": {"a": 8.113}, "sites": [["Ba", "8c", 0.25, 0.25, 0.25], ["Mg", "4a", 0, 0, 0], ["W", "4b", 0.5, 0.5, 0.5], ["O", "24e", 0.262, 0, 0]], "relaxed_in": "r²SCAN", "starting_structure": "a measured one from the Crystallography Open Database"}, "ground_state": {"method": "r²SCAN", "program": "dft", "energy_above_hull_meV_per_atom": 0, "magnetic_order": "none"}, "notes_on_the_results": {"notes": ["The k-mesh may be coarse for the vibrations. It wasn't refined further, since a small error in their forces would change the static permittivity by under 4%.", "Of the 16.5 that the ions add to the mean permittivity, 9.08 comes from the vibration at 285 cm⁻¹ (kinetic energy 51% Mg and 41% O) and 5.85 from that at 137 cm⁻¹ (52% Ba, 29% W and 17% O). The polar vibrations' mean frequency, weighted by what each adds and taken over inverse squares, is 195 cm⁻¹.", "The lowest optical vibration's kinetic energy is 100% Ba, and the highest one's 100% O.", "The structure's symmetry forbids piezoelectricity."]}, "run_times": {"this_property": ["r²SCAN DFPT Γ-point phonons, permittivity and Born charges with their ground state (10 atoms, 4×4×4 k-mesh, 4×4×4 k-mesh for the density and further k-points of its own for the field's response): 27 s on 4 vCPUs (AMD EPYC)."]}}